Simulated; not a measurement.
{"material": "amorphous Hf₆₁Si₃₉ oxide", "nominal_atomic_percent": {"Hf": 20.33, "O": 66.67, "Si": 13.0}, "how_its_cells_were_made": "The learned potential PET-MAD-S 1.6 cooled 6 melts of about 100 atoms (starting temperature 4200 to 4500 K) at 92 to 99 K/ps, with its pressure corrected to DFT's, to 45% of their starting temperature, and then to 300 K in a few ps. VASP, in r²SCAN+rVV10 without spin, then relaxed each glass's atoms and volume at 0 K. Springs kept the hot anions from pairing. So fast a quench leaves more disorder than a real glass has, and the composition may really crystallise or unmix.", "cells": 6, "density": {"method": "The volume that VASP's r²SCAN+rVV10 gave after the learned potential's quench.", "known_error": "It was 4% from the measured density (root mean square) in 45 oxide glasses and dense films.", "g_per_cm3": 6.66}, "thermal_conductivity": {"method": "Calculated by the harmonic theory of Allen and Feldman, in r²SCAN+rVV10 without spin, by our plane-wave PAW DFT code. That relaxed each cell's atoms again at its volume, to 0.003 eV/Å, and found its force constants by perturbation theory, at 500 eV and Γ. They were interpolated to 4×4×4 wavevectors, with the long-ranged forces of the Born charges. A mode's diffusivity sums its couplings to the others by the heat flux, and we gave that sum's delta function a Gaussian's standard deviation of 1.2 to 1.3 meV, which is four spacings of the lower half of the modes. The modes have Bose–Einstein statistics, and the structure is frozen at every temperature. Anharmonicity, the long free paths of sound waves, any electrons' heat and a film's interfaces are left out.", "known_error": "It usually reads low, and it failed its check on films. For about 55 bulk oxide glasses at room temperature, it gave a median 0.8 of the measured value, and 0.65 to 1.1 for eight in ten. About a quarter of those were measured as diffusivities, which we multiplied by our own heat capacities. For 19 oxide and nitride films the median was 0.8 too, but that range was 0.5 to 1.6, and it predicted the changes between one laboratory's films no better than assuming none. In–Zn and In–Ga–Zn oxides read 0.45 to 0.75, and no oxide of Hf or Zr could be checked. Other temperatures are nearly unchecked, and the cold values can be much lower still, as Si₃N₄'s was at 100 K.", "numerical_tests": "In tests on three to fourteen oxide cells each, other k-points, a higher cutoff or HSE06 moved the value at 300 K by under 2%. Twice the atoms moved Al₂O₃'s by 2%, and SiO₂'s by −1 ± 8%. VASP's force constants, with our own sum, agreed within 3% in two cells.", "cautions": ["Some of these results are doubtful; see the notes after them."], "at_300_k_w_per_m_k": 0.673, "its_standard_error_over_the_cells": 0.02, "by_cell_at_300_k_w_per_m_k": {"1": 0.747, "2": 0.652, "3": 0.685, "4": 0.637, "5": 0.599, "6": 0.717}, "thermal_diffusivity_at_300_k_mm2_per_s": 0.296, "by_temperature_w_per_m_k": {"100 K": 0.339, "150 K": 0.463, "200 K": 0.554, "250 K": 0.622, "300 K": 0.673, "400 K": 0.74, "500 K": 0.781, "600 K": 0.807}, "notes_on_the_results": {"cautions": ["In cell 1, some interpolated modes away from Γ are imaginary, and are left out."]}}, "minimum_thermal_conductivity": {"method": "Cahill and Pohl's formula, for comparison, with the speeds of sound from Voigt's averages of VASP's r²SCAN+rVV10 elastic constants. For those a learned potential proposed how the ions follow a strain.", "known_error": "For about 75 oxides and nitrides, the value at 300 K was a median 1.0 times the measured one, and 0.7 to 1.6 for eight in ten. Such cells' Young's moduli average about a fifth under the measured ones, so the speeds are probably a tenth low.", "longitudinal_and_transverse_speeds_km_per_s": [4.73, 2.61], "at_300_k_w_per_m_k": 0.92, "at_high_temperature_w_per_m_k": 1.0}, "thermodynamics": {"method": "Our harmonic sums over the same r²SCAN+rVV10 modes of our DFT code, at constant volume.", "known_error": "They weren't checked against measurements. They leave out anharmonicity, expansion, the glass transition and the configurational entropy.", "heat_capacity_j_per_g_k": {"100 K": 0.137, "150 K": 0.206, "200 K": 0.262, "250 K": 0.306, "300 K": 0.34, "400 K": 0.388, "500 K": 0.418, "600 K": 0.438}, "vibrational_entropy_at_300_k_j_per_k_and_mole_of_atoms": 17.9, "zero_point_energy_mev_per_atom": 81.9}, "vibrations": {"method": "Our sums over the same harmonic r²SCAN+rVV10 modes and Allen–Feldman diffusivities of our DFT code, with the cells pooled. A participation ratio is 1 where all atoms share a mode's energy equally.", "known_error": "They weren't checked against measurements. In four cells of various glasses, VASP's wavenumbers agreed within about 5 cm⁻¹ (root mean square). So small a cell describes the lowest band poorly, and overstates a localised mode's participation ratio.", "columns": ["per cent of the modes", "their mean diffusivity in mm²/s", "per cent of the conductivity at 300 K", "their mean participation ratio at Γ", "per cent of the infrared intensity at Γ, by the Born charges of every cell"], "by_wavenumber_per_cm": {"0 to 100": [8.6, 0.53, 22.1, 0.2, 0.8], "100 to 200": [16.2, 0.341, 25.8, 0.3, 3.2], "200 to 300": [14.2, 0.262, 16.1, 0.37, 9.1], "300 to 400": [12.9, 0.252, 12.6, 0.35, 12.6], "400 to 500": [11.9, 0.234, 9.4, 0.32, 13.9], "500 to 600": [10.4, 0.233, 6.9, 0.28, 12.3], "600 to 700": [6.1, 0.236, 3.4, 0.21, 7.6], "700 to 800": [4.7, 0.157, 1.4, 0.15, 6.6], "800 to 900": [4.4, 0.113, 0.7, 0.1, 8.5], "900 to 1000": [5.1, 0.146, 0.8, 0.13, 12.0], "1000 to 1100": [4.0, 0.199, 0.7, 0.11, 9.7], "1100 to 1200": [1.4, 0.184, 0.2, 0.05, 3.4], "1200 to 1300": [0.1, 0.055, 0.0, 0.02, 0.5]}}, "dielectric_response": {"method": "Perturbation theory in r²SCAN+rVV10 by our DFT code, on a shifted 2×2×2 mesh, with the ions' part from the harmonic modes at Γ. One soft mode can dominate that part in a cell, so these are medians over every cell.", "known_error": "These weren't themselves checked against measurements. In 356 oxide cells both constants were a median 2% above those of a method in VASP, whose static constant erred by about 25% against measured oxides. That one was 1.6 to 1.8 times too high for five of nine films with much La or Zr, and only 0.4 to 0.6 of the four highest measured constants, those of Nb₂O₅, SrTa₂O₆, LaLuO₃ and a bismuth borate.", "electronic_dielectric_constant": 3.52, "static_dielectric_constant": 13.1, "mean_born_charges_e": {"Hf": 4.77, "O": -2.15, "Si": 3.57}}, "run_times": ["r²SCAN+rVV10 relaxation, perturbation theory with a field and Allen–Feldman sums in our DFT code, 6 runs (99 to 102 atoms): 571 to 774 s each on 16 vCPUs (AMD EPYC)."]}